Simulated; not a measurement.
{"formula": "Sc5Se4S", "space_group": "I4/m", "property": "optical response and colour of a metal", "method": {"name": "r²SCAN", "program": "dft", "known_error": "In our tests on 21 metals, its reflectance near 633 nm missed the measured one by 4 percentage points in the median, but by 19 to 28 in copper, TiN and AuAl₂, and in an earlier test by 38 in VN."}, "notes": ["The spectrum is that of independent particles, without local fields or spin–orbit coupling. The free electrons' damping isn't calculated, but taken as 0.1 eV. The transitions between bands are smeared by 0.1 eV, and their lifetimes, which would smooth peaks and dips, are left out.", "A reflectance is a flat surface's at normal incidence, and the colour is that of its mirror reflection in daylight. They and ε are means over polarisations. The film is free-standing and has that mean ε, and the sunlight is AM1.5G. The sphere is far smaller than the wavelength, and a value for a range is a mean over photon energy. The dip is the lowest clear local minimum from 390 to 750 nm, and its place is only rough.", "The lowest plasmon is taken as the first energy at which ε₁ rises through zero with an ε₂ under 2, or under 5 if that zero is sharp. The strongest peak of energy loss can lie far higher."], "values": {"unscreened_plasma_energy_of_free_electrons_eV": 3.78, "least_unscreened_plasma_energy_over_polarisations_eV": 2.56, "polarisation_of_plasmon_and_onset": "along c", "lowest_plasmon_eV": 2.3, "interband_onset_eV": null, "width_of_clear_window_above_plasmon_eV": 0.0, "reflectance_percent": {"450 nm": 11, "550 nm": 39, "633 nm": 59, "650 nm": 61}, "permittivity_at_633_nm": {"ε1": -4.6, "ε2": 4.4}, "dip_in_reflectance": {"wavelength_nm": 430, "reflectance_percent": 9}, "interband_ε2": {"0.5 eV": 35, "0.75 eV": 57, "1 eV": 31, "1.25 eV": 14, "1.5 eV": 8.8, "2 eV": 3.9, "3 eV": 1.4, "5 eV": 7.7}, "plasmonic_quality_−ε1/ε2_at_633_nm": 1.0, "colour_CIELAB": {"L*": 70, "a*": 8, "b*": 46, "C*": 47}, "sunlight_absorbed_by_an_opaque_piece_percent": 43, "daylight_through_a_10_nm_film_percent": 70, "width_of_hyperbolic_range_eV": 0.0, "absorption_of_a_small_sphere_in_water_um2_per_um3": {"400 to 700 nm": 34, "700 to 1350 nm": 9.8}, "mean_interband_ε2_from_800_to_2500_nm": 30}, "structure": {"cell": {"a": 8.586, "c": 5.397}, "sites": [["Sc", "2a", 0, 0, 0], ["Sc", "8h", 0.2261, 0.4062, 0], ["Se", "8h", 0.0937, 0.6969, 0], ["S", "2b", 0, 0, 0.5]], "relaxed_in": "r²SCAN", "starting_structure": "a calculated one from the Alexandria database"}, "ground_state": {"method": "r²SCAN", "program": "dft", "energy_above_hull_meV_per_atom": 36, "magnetic_order": "none"}, "notes_on_the_results": {"notes": ["The free electrons' plasma energy is 3.78 eV (2.6 across c and 5.5 along c). The plasmon is given for light polarised along c, where the crystal conducts best. With the transitions between bands, the lowest plasmon lies at 2.30 eV, where that polarisation's ε₁ rises through zero and ε₂, with the free electrons' part, is 1.7. By axis, the lowest plasmons are: none under 8 eV (a zero at 0.28 eV is too damped) across c and 2.30 eV along c.", "Up to 8 eV, the mean ε₂ of the transitions between bands has local peaks of 60 at 0.8 eV and 8.4 at 5.7 eV. For light polarised along c, the ε₂ of the transitions between bands is already over 1 at 0.3 eV, the lowest energy that is looked at, so no onset is given. But it falls under 1 higher up. Counting only energies below 5 eV, it stays there longest from 2.72 eV, and that stretch ends at 3.05 eV. It is over 1 at the plasmon, so no clear window, in which it would stay under 1, opens there.", "At 633 nm, depending on the polarisation, it reflects 61% across c and 54% along c, a contrast of 8 points by the unrounded values.", "Between 0.5 and 5 eV, a small sphere of it in water absorbs with its most prominent peak at 2.12 eV, where its cross-section for each volume is 53 μm² per μm³ and ε is −3.6 + 4.2i for the polarisation that absorbs most. The sphere's plasmon needs ε₁ near −3.5 and a small ε₂.", "From 0.3 eV, the lowest energy that is looked at, to 0.80 eV, ε₁ is negative for one polarisation and positive for another, and that is the widest of several such stretches. But to count as hyperbolic it has to be larger in size than ε₂ in both, and no such range is 0.05 eV wide. Within that stretch it comes nearest at 0.63 eV, where ε is 31 + 57i across c and −62 + 22i along c."]}, "run_times": {"this_property": ["r²SCAN single point with independent-particle optics (10 atoms, 320 k-points, 83 empty bands): 50 min on 4 vCPUs (AMD EPYC)."]}}